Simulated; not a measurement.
{"formula": "Tl2Hg3Se4", "space_group": "C2/c", "property": "relaxed structure and ground state", "method": {"name": "PBEsol", "program": "VASP 6.6.1", "in_general": "The crystal is relaxed with density functional theory in VASP, a plane-wave PAW code, using PBEsol, a GGA functional, with spin. DFT starts from a learned potential's guess (PET-MAD or PET-OMat) where that lies near the starting structure, and from the starting structure too where the guess goes far. A few collinear magnetic orders are tried wherever a moment survives, and the relaxation keeps the starting symmetry unless such an order lowers it. All this is at 0 K, for perfectly ordered crystals, without zero-point energy, spin–orbit coupling, a Hubbard U or long-range dispersion forces. VASP gives the energies, forces and stresses, and our own optimiser moves the atoms and the cell, with the stress corrected for the finite cutoff.", "caveats": ["Spin–orbit coupling, which is left out, may narrow or close this gap. In our tests on 202 insulators with thallium, pooled over methods from PBE and r²SCAN to hybrids and G₀W₀, it took 0.15 eV off the gap in the median, and up to 1.0."]}, "values": {"volume_Å3_per_atom": 27.16, "density_g_per_cm3": 9.01, "formation_energy_eV_per_atom": -0.243, "band_gap_eV": 0.86, "least_direct_gap_eV": 0.93, "magnetic_order": "none"}, "structure": {"cell": {"a": 11.942, "b": 6.952, "c": 13.19, "beta": 116.77}, "sites": [["Tl", "8f", 0.1667, 0.0859, 0.0477], ["Hg", "4e", 0, 0.1362, 0.25], ["Hg", "8f", 0.0585, 0.3785, 0.6505], ["Se", "8f", 0.1004, 0.3599, 0.4347], ["Se", "8f", 0.1853, 0.0998, 0.7642]], "relaxed_in": "PBEsol", "starting_structure": "a measured one from the Crystallography Open Database", "before_relaxation": {"space_group": "C2/c", "cell": {"a": 11.977, "b": 6.926, "c": 13.203, "beta": 116.36}, "sites": [["Tl", "8f", 0.1648, 0.0865, 0.0456], ["Hg", "4e", 0, 0.1338, 0.25], ["Hg", "8f", 0.0625, 0.3835, 0.6529], ["Se", "8f", 0.0972, 0.3621, 0.4309], ["Se", "8f", 0.1828, 0.1018, 0.7631]]}}, "measured": ["Measured at an unlisted temperature: a = 11.977 Å, b = 6.926 Å, c = 13.203 Å and β = 116.36° (Johnsen et al., Chemistry of Materials, 2011; COD 4000818). The relaxed volume is 0.4% smaller. In the measured cell, the relaxed fractional coordinates put every atom within 0.06 Å of its measured place."], "notes_on_the_results": {"notes": ["Relaxed Tl₂Hg₃Se₄: space group C2/c, 18 atoms in the primitive cell, 27.16 Å³ per atom, 9.01 g/cm³", "Neighbours: Tl has 4 Se at 3.05 to 3.38 Å, 1 Hg at 3.45 Å and 2 Tl at 3.61 and 3.79 Å [TlSe₄, all to one side, with angles of 66 to 156°; 2 more Se at 3.81 to 3.85 Å]. Hg1 has 4 Se (2 at 2.68 and 2 at 2.69 Å) [HgSe₄ tetrahedron, angles 105 to 116°]. Hg2 has 4 Se (2 at 2.50, 1 at 3.11 and 1 at 3.15 Å, the nearest two 165° apart) and 1 Tl at 3.45 Å [HgSe₄, with angles of 79 to 165°]. Se1 has 3 Hg (1 at 2.50, 1 at 2.68 and 1 at 3.11 Å, the nearest two 94° apart) and 2 Tl at 3.11 and 3.38 Å. Se2 has 3 Hg (1 at 2.50, 1 at 2.69 and 1 at 3.15 Å, the nearest two 100° apart) and 2 Tl at 3.05 and 3.18 Å. The shortest Hg–Hg distance is 3.49 Å.", "Formation energy: −0.243 eV per atom, from hcp Tl (space group P6_3/mmc), solid Hg (space group R-3m) and trigonal Se (space group P3_121).", "Magnetism: no moments survive from a start with parallel spins.", "Band gap (PBEsol): 0.86 eV, indirect, from a point near k = (0.8, 0.33, −0.3) to Γ. The least direct gap is 0.93 eV, at Γ. Spin–orbit coupling, which is left out, may narrow or close this gap. In our tests on 202 insulators with thallium, pooled over methods from PBE and r²SCAN to hybrids and G₀W₀, it took 0.15 eV off the gap in the median, and up to 1.0. Here k is in the reciprocal axes of the conventional cell."]}, "run_times": {"this_calculation": ["VASP, PBEsol single point, 2 runs (18 atoms): 1.8 min (15 k-points, spin-polarised, light settings) and 2.4 min (72 k-points) on 32 vCPUs (AMD EPYC).", "The learned potential PET-OMat, finite-difference Hessian to precondition DFT's relaxation, 3 runs (18 atoms): 9 to 12 s each on 4 vCPUs, summing to 33 s.", "VASP, PBEsol relaxation, 3 runs (18 atoms): from 3.0 min (24 k-points, 3 steps) to 4.5 min (15 k-points, 6 steps) on 32 vCPUs, summing to 12 min.", "VASP, PBEsol single point with band energies (18 atoms, 50 k-points, bands at 135 k-points): 7.9 min on 32 vCPUs (Intel Xeon).", "Together these used 13 vCPU-hours."]}}